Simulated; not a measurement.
{"formula": "LiUO2(AsO4)·4H2O", "space_group": "P4/n", "property": "relaxed structure and formation energy", "method": {"name": "r²SCAN+rVV10", "program": "dft", "known_error": "On compounds of Pa to Cm in our tests, with or without rVV10, it missed over 50 measured formation enthalpies by 0.07 to 0.08 eV per atom and 147 volumes by 2.2% on average."}, "notes": ["A learned potential took the relaxation's first steps, and DFT finished it. No distortion of lower symmetry was looked for, except any that an order of spins or orbitals brings, so the crystal may be unstable against one.", "The values with spin–orbit coupling rest on a further run, with no atom moved. All the others leave it out. With Pa to Cm we haven't tested the coupling's effect on the formation energy against measurement, and it can differ much between functionals and between programs.", "The hull is built from a list of measured and predicted phases of these elements, in the same method. Most of those were relaxed by a learned potential and then loosely by DFT, which in a few left the potential's cell as it was.", "In our tests the cohesive energies of Th to Cm missed by up to 1 eV per atom.", "The formation energy leaves out zero-point energy, which matters with so much hydrogen.", "A label such as H1 counts that element's sites, in the structure's order.", "Our list of phases has no other structure of this formula, so none was compared.", "Uranium has no stable isotope, so this crystal is radioactive.", "Where empty 5f levels set the gap, that in r²SCAN+rVV10 can be far narrower than a hybrid functional's, and we haven't tested it against measurement.", "With spin–orbit coupling a gap in r²SCAN+rVV10 is usually too narrow, so it needn't be nearer the real one than the gap without."], "values": {"formation_energy_eV_per_atom": -1.665, "energy_above_hull_meV_per_atom": 0, "cohesive_energy_eV_per_atom": 4.42, "band_gap_eV": 2.95, "gap_is_direct": true, "least_direct_gap_eV": 2.95, "density_g_per_cm3": 3.66, "volume_Å3_per_atom": 10.54, "magnetic_order": "none", "formation_energy_with_spin_orbit_eV_per_atom": -1.67, "band_gap_with_spin_orbit_eV": 2.61, "least_direct_gap_with_spin_orbit_eV": 2.61, "dimensions_of_bonding": 2, "is_polar": false, "nearest_neighbours_Å": {"H–O": 0.98, "As–O": 1.68, "U–O": 1.79, "Li–O": 1.95}, "neighbours": {"Li": "4 O at 1.95 Å [LiO₄ tetrahedron]", "U": "6 O (2 at 1.79 and 4 at 2.30 Å, the nearest two 180° apart) [UO₆ octahedron, uneven bonds]", "H1 and H2": "1 O at 0.98 Å, facing 1 O at 1.79 to 1.84 Å (O–H···O 166 to 169°)", "As": "4 O at 1.68 Å [AsO₄ tetrahedron, angles 105 to 112°]", "O1 and O2": "1 U at 1.79 Å", "O3": "2 H at 0.98 Å (103° apart) and 1 Li at 1.95 Å", "O4": "1 As at 1.68 Å and 1 U at 2.30 Å"}, "lowest_mixture_of_other_formulas": [{"formula": "(H3O)UO2(AsO4)·3H2O", "space_group": "P2_1/c", "share_of_atoms": 0.667, "formation_energy_eV_per_atom": -1.544, "structure_is_from": "the Materials Project"}, {"formula": "Li3AsO4", "space_group": "Pmn2_1", "share_of_atoms": 0.127, "formation_energy_eV_per_atom": -2.118, "structure_is_from": "the Materials Project"}, {"formula": "UO2(OH)2", "space_group": "Cmce", "share_of_atoms": 0.111, "formation_energy_eV_per_atom": -2.317, "structure_is_from": "the Materials Project"}, {"formula": "H2O", "space_group": "R-3", "share_of_atoms": 0.095, "formation_energy_eV_per_atom": -1.067, "structure_is_from": "the Materials Project"}], "energy_above_that_mixture_meV_per_atom": -8}, "measured": ["Measured at an unlisted temperature: a = 7.097 Å and c = 9.190 Å (Fitch et al., Acta Crystallographica B 38, 1108, 1982; COD 2106951). That crystal had deuterium in place of hydrogen. The relaxed volume is 4.4% smaller. In the measured cell, the relaxed fractional coordinates put every atom within 0.11 Å of its measured place.", "Measured: volume 11.02 Å³/atom (diffraction)."], "structure": {"origin_choice": 2, "cell": {"a": 6.993, "c": 9.052}, "sites": [["Li", "2a", 0.25, 0.75, 0], ["U", "2c", 0.25, 0.25, 0.3889], ["H", "8g", 0.0807, 0.1087, 0.8918], ["H", "8g", 0.0717, 0.8376, 0.2229], ["As", "2b", 0.25, 0.75, 0.5], ["O", "2c", 0.25, 0.25, 0.1914], ["O", "2c", 0.25, 0.25, 0.5863], ["O", "8g", 0.0283, 0.8052, 0.1231], ["O", "8g", 0.0713, 0.6824, 0.6134]], "relaxed_in": "r²SCAN+rVV10", "before_relaxation": {"source": "a measured one, of the deuterated compound, from the Crystallography Open Database", "space_group": "P4/n", "origin_choice": 2, "cell": {"a": 7.097, "c": 9.19}, "sites": [["Li", "2a", 0.25, 0.75, 0], ["U", "2c", 0.25, 0.25, 0.3959], ["H", "8g", 0.0691, 0.1053, 0.8913], ["H", "8g", 0.0762, 0.8408, 0.2235], ["As", "2b", 0.25, 0.75, 0.5], ["O", "2c", 0.25, 0.25, 0.1987], ["O", "2c", 0.25, 0.25, 0.5873], ["O", "8g", 0.0387, 0.8063, 0.1293], ["O", "8g", 0.0709, 0.6968, 0.6103]]}}, "notes_on_the_results": {"notes": ["Through its 4 O, Li shares no corner. Through its 6 O, U shares corners with 4 As. Through its 4 O, As shares corners with 4 U.", "The strongest bonds, judged by their lengths, form layers and separate LiO₄H₈ groups, and the shortest contact between those is H–O at 1.79 Å. Between atoms other than H it is O–O at 2.76 Å.", "The formation energy is relative to bcc Li, α-U, H₂ molecules, grey As and O₂ molecules.", "The relaxed crystal is itself among the listed phases, one from the Materials Project, and the Materials Project or the COD lists a sample in its space group.", "No moments survive from a start with parallel spins.", "The band gap is direct, at Z. The conduction bands are as low at Γ, to within 0.01 eV."]}, "run_times": {"relaxation_and_ground_state": ["The learned potential PET-OMat, first guess at the structure, which DFT may not use (42 atoms): 16 s on 4 vCPUs (Intel Xeon).", "r²SCAN+rVV10 single point (42 atoms, 36 k-points, spin-polarised): 30 s on 16 vCPUs (AMD EPYC).", "r²SCAN+rVV10 single point (42 atoms, 3×3×3 k-mesh): 25 s on 4 vCPUs (AMD EPYC).", "r²SCAN+rVV10 relaxation, 2 runs (42 atoms): 36 s (96 k-points, 2 steps) and 91 s (36 k-points, 11 steps) on 16 vCPUs (AMD EPYC).", "r²SCAN+rVV10 single point with band energies, 2 runs (42 atoms, 36 k-points): 15 s (bands at 17 k-points) and 17 s (bands at 37 k-points) on 16 vCPUs (AMD EPYC).", "r²SCAN+rVV10+SOC single point with band energies, 2 runs (42 atoms, 3×3×3 k-mesh): 1.7 min (bands at 11 k-points) and 11 min (with a search for the band edges over many further k-points) on 16 vCPUs (AMD EPYC).", "Together these used 4.3 vCPU-hours."]}}